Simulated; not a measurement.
{"formula": "SnGeSi2", "space_group": "I-42d", "property": "Mössbauer parameters", "of": {"nucleus": "119Sn"}, "method": {"name": "r²SCAN", "program": "dft", "known_error": "In our tests its isomer shifts missed 27 measured ones by 0.12 mm/s on average, and its splittings were typically a quarter off, and too large for tin(II)."}, "notes": ["The parameters are for atoms at rest. Velocities are for the γ ray of 23.87 keV. The splitting has the sign of eQVzz, for the excited level's tabulated quadrupole moment Q of −132 mb (Stone, IAEA, INDC(NDS)-0833, 2021).", "The isomer shift is against CaSnO₃ or SnO₂, from the density at the nucleus by a straight line that is fitted to the measured shifts of 27 sites. How well it ranks similar crystals hasn't been tested.", "Spin–orbit coupling is left out, which can move the gradients at and beside Sn. In our tests it moved some heavy elements' by next to nothing, and Bi's in Bi₂Se₃ by over half."], "structure": {"cell": {"a": 5.788, "c": 11.509}, "sites": [["Sn", "4a", 0, 0, 0], ["Ge", "4b", 0, 0, 0.5], ["Si", "8d", 0.2765, 0.25, 0.125]], "relaxed_in": "r²SCAN", "starting_structure": "a calculated one from the Alexandria database"}, "values": {"sites": {"Sn": {"isomer_shift_mm_per_s": 1.73, "quadrupole_splitting_mm_per_s": -0.08, "Vzz_1e21_V_per_m2": 1.01, "asymmetry": 0, "Vzz_axis": "along c"}}}, "ground_state": {"method": "r²SCAN", "program": "dft", "energy_above_hull_meV_per_atom": 99, "magnetic_order": "none"}, "notes_on_the_results": {"notes": ["By Löwdin's projections, Sn's valence shell holds 1.27 s and 2.57 p electrons, of which the p orbital along the axis of Vzz holds 0.85 electrons, and the two across it 0.86 each on average. These counts move charge from anions to cations, so they compare only between sites with like neighbours, and to about 0.03 electron. In our tests an imbalance of under 0.2 electron followed the gradient poorly. In a few test crystals an s electron was worth about +3.6 mm/s of shift, and a p electron −0.4.", "The remaining notes are on the crystal's structure and ground state.", "At its size, the gap in r²SCAN is typically 20 to 40% too narrow, by our tests, and can be under half the real one."]}, "run_times": {"this_property": ["r²SCAN single point with electric field gradients (8 atoms, 200 k-points): 8 s on 4 vCPUs (AMD EPYC).", "r²SCAN single point (8 atoms, 200 k-points): 10 s on 4 vCPUs (AMD EPYC).", "Together these used 72 vCPU-seconds."]}}